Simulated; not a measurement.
{"formula": "Ba2MgSbO6", "space_group": "Fm-3m", "property": "electric field gradients and quadrupole couplings", "method": {"name": "r²SCAN", "program": "dft", "known_error": "In our tests on 74 crystals, none a known magnet or with a U, 83 quadrupole couplings lay typically 10% from the measured ones, but small ones can be far off, and in four salts with nearly degenerate d orbitals Fe's Mössbauer splittings were mostly 1.6 to 3 times too large."}, "notes": ["The gradients are for atoms at rest. Vzz is the tensor's principal value of largest size. A coupling is the size of eQVzz/h, for the isotope's tabulated quadrupole moment Q (Stone, IAEA, INDC(NDS)-0833, 2021).", "Spin–orbit coupling is left out, which can move the gradients at and beside Sb. In our tests it moved some heavy elements' by next to nothing, and Bi's in Bi₂Se₃ by over half.", "The gradients are those of the magnetic state, whose order, uneven filling of the orbitals or slight distortion can give a site a gradient or an asymmetry that the structure's symmetry forbids. Where it makes a site's atoms differ, the largest is given. An NQR line leaves out the hyperfine field of that order, which would split it.", "The remaining notes are on the crystal's structure and ground state.", "r²SCAN can give a metal moments that are too large, or that the real one lacks, and can choose the wrong order."], "caution": "The crystal's structure or ground state is in some doubt; see the notes after the results.", "structure": {"cell": {"a": 8.194}, "sites": [["Ba", "8c", 0.25, 0.25, 0.25], ["Mg", "4a", 0, 0, 0], ["Sb", "4b", 0.5, 0.5, 0.5], ["O", "24e", 0.2573, 0, 0]], "relaxed_in": "r²SCAN", "starting_structure": "a calculated one from the Open Quantum Materials Database"}, "values": {"sites": {"Ba": {"Vzz_1e21_V_per_m2": 0.0}, "Mg": {"Vzz_1e21_V_per_m2": 0.0}, "Sb": {"Vzz_1e21_V_per_m2": 0.0}, "O": {"Vzz_1e21_V_per_m2": 5.94, "asymmetry": 0.0, "Vzz_axis": "along ⟨100⟩ (along its bonds to Mg and Sb)", "isotope": "17O", "quadrupole_coupling_size_MHz": 3.68, "highest_NQR_line_MHz": 1.1}}}, "ground_state": {"method": "r²SCAN", "program": "dft", "energy_above_hull_meV_per_atom": 42, "magnetic_order": "ferromagnetic"}, "notes_on_the_results": {"notes": ["Among the atoms of O, Vzz lies along 3 different directions.", "By Löwdin's projections, O's p orbital along the axis of Vzz holds 1.61 electrons, and the two across it 1.72 each on average. These counts move charge from anions to cations, so they compare only between sites with like neighbours, and to about 0.03 electron. In our tests an imbalance of under 0.2 electron followed the gradient poorly.", "The remaining notes are on the crystal's structure and ground state.", "The crystal's carriers and moments are those of holes in its anions' p bands. A functional without exact exchange spreads such holes too far, and so can a hybrid on the same symmetric structure. A real crystal would probably trap them, on single anions or in bonds between two, and not be a magnetic metal."]}, "run_times": {"this_property": ["r²SCAN single point with electric field gradients (10 atoms, 14×14×14 k-mesh, spin-polarised): 21 s on 16 vCPUs (AMD EPYC).", "r²SCAN single point with electric field gradients (10 atoms, 11×11×11 k-mesh, spin-polarised): 35 s on 4 vCPUs (AMD EPYC).", "r²SCAN single point (10 atoms, 9×9×9 k-mesh, spin-polarised): 26 s on 4 vCPUs (AMD EPYC).", "Together these used 9.7 vCPU-minutes."]}}